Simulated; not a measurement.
{"formula": "CaTaO2N", "space_group": "Pmc2_1", "property": "formation and cohesive energy", "units": {"formation energy": "eV per atom", "cohesive energy": "eV per atom"}, "notes": ["These energies are for 0 K, without zero-point motion, and without spin–orbit coupling unless their method names it.", "The starting structure is a calculated one from the Materials Project, with 20 atoms in the primitive cell.", "The real crystal has O and N mixed. This is an ordered model of it.", "A method without structure_from relaxed the crystal itself. Its time sums all of its runs on this crystal, with any search of magnetic orders. A method with structure_from starts from that ground state, whose runs its time leaves out, and so does one with relaxed_again_from, which then relaxes the crystal by its own method. Runs on elements and free atoms, which many crystals share, are mostly left out too. Machines differ, so like runs' times can differ severalfold. K-points are counted before symmetry."], "calculated": {"the local density approximation": [{"method": "LDA", "program": "our DFT code", "notes": ["Its PAW files were made for PBE, and in tests two programs' LDA formation energies typically differed by 0.01 eV per atom, and by 0.02 in oxides."], "values": {"formation energy": -2.76}, "vCPU_hours": 0.11, "longest_run": "Our DFT code, LDA single point with band energies (20 atoms, 36 k-points, bands at 71 k-points): 23 s on 4 vCPUs (AMD EPYC)"}], "GGAs": [{"method": "BLYP", "program": "our DFT code", "values": {"formation energy": -2.524}, "vCPU_hours": 0.14, "longest_run": "Our DFT code, BLYP single point (20 atoms, 150 k-points): 20 s on 4 vCPUs (AMD EPYC)"}, {"method": "PBE", "program": "VASP 6.6.1", "values": {"formation energy": -2.395}}, {"method": "PBE", "program": "our DFT code", "values": {"formation energy": -2.393}, "vCPU_hours": 0.11, "longest_run": "Our DFT code, PBE single point with band energies (20 atoms, 36 k-points, bands at 73 k-points): 25 s on 4 vCPUs (AMD EPYC)"}, {"method": "PBEsol", "program": "our DFT code", "values": {"formation energy": -2.495}, "vCPU_hours": 0.12, "longest_run": "Our DFT code, PBEsol single point with band energies (20 atoms, 36 k-points, bands at 71 k-points): 23 s on 4 vCPUs (AMD EPYC)"}, {"method": "PBEsol", "program": "VASP 6.6.1", "values": {"formation energy": -2.502}}, {"method": "revPBE", "program": "our DFT code", "values": {"formation energy": -2.235}, "vCPU_hours": 0.22, "longest_run": "Our DFT code, revPBE single point with band energies (20 atoms, 36 k-points, bands at 73 k-points): 29 s on 16 vCPUs (AMD EPYC)"}, {"method": "RPBE", "program": "our DFT code", "values": {"formation energy": -2.218}, "vCPU_hours": 0.22, "longest_run": "Our DFT code, RPBE single point with band energies (20 atoms, 36 k-points, bands at 72 k-points): 30 s on 16 vCPUs (Intel Xeon)"}], "GGAs with dispersion forces": [{"method": "BEEF-vdW", "program": "VASP 6.6.1", "values": {"formation energy": -2.418}}, {"method": "optB86b-vdW", "program": "VASP 6.6.1", "values": {"formation energy": -2.613}}, {"method": "optB88-vdW", "program": "VASP 6.6.1", "values": {"formation energy": -2.697}}, {"method": "PBE+D3", "program": "our DFT code", "values": {"formation energy": -2.481}, "vCPU_hours": 0.12, "longest_run": "Our DFT code, PBE+D3 single point with band energies (20 atoms, 36 k-points, bands at 71 k-points): 24 s on 4 vCPUs (AMD EPYC)"}, {"method": "rev-vdW-DF2", "program": "VASP 6.6.1", "values": {"formation energy": -2.593}}, {"method": "revPBE+D3", "program": "our DFT code", "values": {"formation energy": -2.413}, "vCPU_hours": 0.12, "longest_run": "Our DFT code, revPBE+D3 single point with band energies (20 atoms, 36 k-points, bands at 71 k-points): 23 s on 4 vCPUs (AMD EPYC)"}, {"method": "rVV10", "program": "VASP 6.6.1", "values": {"formation energy": -2.597}}, {"method": "vdW-DF-cx", "program": "VASP 6.6.1", "values": {"formation energy": -2.561}}, {"method": "vdW-DF2", "program": "VASP 6.6.1", "values": {"formation energy": -2.71}}, {"method": "vdW-DF3-opt2", "program": "VASP 6.6.1", "values": {"formation energy": -2.63}}], "meta-GGAs": [{"method": "MS2", "program": "VASP 6.6.1", "values": {"formation energy": -2.455}}, {"method": "revTPSS", "program": "VASP 6.6.1", "notes": ["In our tests this functional took one or more elements, which it isn't run on, to energies that seem too low by over 0.1 eV per atom. A compound could do the same."], "values": {"formation energy": -2.421}}, {"method": "r²SCAN", "program": "our DFT code", "values": {"formation energy": -2.671, "cohesive energy": 6.77}, "vCPU_hours": 0.24, "longest_run": "Our DFT code, r²SCAN single point (20 atoms, 36 k-points, spin-polarised): 37 s on 4 vCPUs (AMD EPYC)"}, {"method": "r²SCAN", "program": "VASP 6.6.1", "values": {"formation energy": -2.676, "cohesive energy": 6.75}}, {"method": "r²SCAN", "program": "ABINIT 10.8.3", "notes": ["With this program's PAW files, the formation energies of some oxides, nitrides and fluorides lay 0.04 to 0.07 eV per atom from another program's in tests."], "values": {"formation energy": -2.665}}, {"method": "r²SCAN+D3", "program": "our DFT code", "values": {"formation energy": -2.717}, "vCPU_hours": 0.22, "longest_run": "Our DFT code, r²SCAN+D3 single point with band energies (20 atoms, 36 k-points, bands at 71 k-points): 26 s on 16 vCPUs (AMD EPYC)"}, {"method": "r²SCAN+D4", "program": "our DFT code", "values": {"formation energy": -2.716}, "vCPU_hours": 0.21, "longest_run": "Our DFT code, r²SCAN+D4 single point (20 atoms, 150 k-points): 23 s on 4 vCPUs (AMD EPYC)"}, {"method": "r²SCAN+rVV10", "program": "our DFT code", "values": {"formation energy": -2.728, "cohesive energy": 6.94}, "vCPU_hours": 0.3, "longest_run": "Our DFT code, r²SCAN+rVV10 single point with band energies (20 atoms, 36 k-points, bands at 71 k-points): 20 s on 16 vCPUs (AMD EPYC)"}, {"method": "SCAN", "program": "VASP 6.6.1", "values": {"formation energy": -2.654}}, {"method": "r²SCAN+rVV10, corrected for spin–orbit coupling", "program": "our DFT code", "structure_from": "r²SCAN+rVV10", "spin_orbit_shift_from": {"formation energy": "r²SCAN+rVV10+SOC in our DFT code"}, "values": {"formation energy": -2.725}, "vCPU_hours": 0.12, "longest_run": "Our DFT code, r²SCAN+rVV10+SOC single point with band energies (20 atoms, 24 k-points, bands at 14 k-points): 28 s on 16 vCPUs (AMD EPYC)"}, {"method": "r²SCAN, corrected for spin–orbit coupling", "program": "our DFT code", "structure_from": "r²SCAN", "spin_orbit_shift_from": {"formation energy": "r²SCAN+SOC in our DFT code"}, "values": {"formation energy": -2.668}, "vCPU_hours": 0.12, "longest_run": "Our DFT code, r²SCAN+SOC single point with band energies (20 atoms, 24 k-points, bands at 15 k-points): 27 s on 16 vCPUs (AMD EPYC)"}], "hybrid functionals": [{"method": "B3LYP", "program": "our DFT code", "values": {"formation energy": -2.647}, "vCPU_hours": 0.66, "longest_run": "Our DFT code, B3LYP relaxation (20 atoms, 24 k-points, 9 steps): 74 s on 16 vCPUs (AMD EPYC)"}, {"method": "HSE06", "program": "our DFT code", "values": {"formation energy": -2.485}, "vCPU_hours": 0.69, "H100_GPU_hours": 0.0017, "longest_run": "Our DFT code, r²SCAN single point with band energies (20 atoms, 36 k-points, bands at 71 k-points): 2.8 min on 4 vCPUs (AMD EPYC 7R43)"}, {"method": "HSE06", "program": "VASP 6.6.1", "values": {"formation energy": -2.487}}, {"method": "HSE06+D3", "program": "our DFT code", "values": {"formation energy": -2.565}, "vCPU_hours": 0.74, "longest_run": "Our DFT code, HSE06+D3 relaxation (20 atoms, 24 k-points, 6 steps): 58 s on 16 vCPUs (AMD EPYC)"}, {"method": "HSEsol", "program": "our DFT code", "values": {"formation energy": -2.581}, "vCPU_hours": 1.8, "longest_run": "Our DFT code, HSEsol relaxation (20 atoms, 24 k-points, 8 steps): 5.2 min on 16 vCPUs (AMD EPYC)"}, {"method": "PBE0", "program": "our DFT code", "values": {"formation energy": -2.507}, "vCPU_hours": 0.76, "longest_run": "Our DFT code, PBE0 relaxation (20 atoms, 24 k-points, 6 steps): 67 s on 16 vCPUs (AMD EPYC)"}, {"method": "r²SCAN0", "program": "our DFT code", "values": {"formation energy": -2.694}, "vCPU_hours": 0.78, "longest_run": "Our DFT code, r²SCAN0 relaxation (20 atoms, 24 k-points, 8 steps): 82 s on 16 vCPUs (AMD EPYC)"}, {"method": "r²SCANh", "program": "our DFT code", "values": {"formation energy": -2.679}, "vCPU_hours": 0.74, "longest_run": "Our DFT code, r²SCANh relaxation (20 atoms, 24 k-points, 6 steps): 79 s on 16 vCPUs (AMD EPYC)"}, {"method": "HSE06, corrected for spin–orbit coupling", "program": "our DFT code", "structure_from": "HSE06", "spin_orbit_shift_from": {"formation energy": "r²SCAN+SOC in our DFT code"}, "values": {"formation energy": -2.482}, "vCPU_hours": 1.2, "longest_run": "Our DFT code, HSE06+SOC single point with band energies (20 atoms, 3×3×3 k-mesh, bands at 2 k-points): 2.0 min on 32 vCPUs (AMD EPYC)"}]}, "without_a_value": [{"methods": ["AM05 in VASP"], "why": "It ran, and gave no value of this that we count. Its report says: Elemental O couldn't be calculated in AM05, so there is no formation energy."}, {"methods": ["LAK in VASP"], "why": "It gave no result. The electrons did not reach self-consistency."}, {"methods": ["r²SCAN-L in VASP"], "why": "Our set-up doesn't run it."}, {"methods": ["OFR2 in VASP"], "why": "Our set-up doesn't run it."}]}